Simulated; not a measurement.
{"formula": "Au4Ga2Bi3", "space_group": "C2/m", "property": "relaxed structure and formation energy", "method": {"name": "r²SCAN", "program": "dft", "known_error": "On compounds other than oxides and halides in our tests, it missed measured formation enthalpies by 0.06 eV per atom and volumes by 1.6% on average. Its competing phases and elements may have used any of our builds. Put on one zero, their energies agreed within 0.13 meV per atom in nine of ten, but about one magnetic run in fifty ended in another state."}, "notes": ["A learned potential took the relaxation's first steps, and DFT finished it. No distortion of lower symmetry was looked for, except any that an order of spins or orbitals brings, so the crystal may be unstable against one.", "The values with spin–orbit coupling rest on a further run, with no atom moved. All the others leave it out. In our tests on four compounds of Pb, formation energies lay 0.12 eV per atom below measured enthalpies on average without the coupling, and 0.03 below with it.", "The hull is built from a list of measured and predicted phases of these elements, in the same method. Most of those were relaxed by a learned potential and then loosely by DFT, which in a few left the potential's cell as it was.", "In our tests the cohesive energies of 22 transition metals missed by 0.4 eV per atom on average, and a compound carries its elements' errors in proportion.", "Without spin–orbit coupling, which lowers free atoms of Tl, Pb, Bi and Po, the cohesive energy is too high.", "The states at the Fermi level are averaged over about 0.1 eV.", "A label such as Au1 counts that element's sites, in the structure's order.", "The formation energy is relative to fcc Au, α-Ga and rhombohedral Bi.", "Our list of phases has no other structure of this formula, so none was compared."], "values": {"formation_energy_eV_per_atom": -0.036, "energy_above_hull_meV_per_atom": 71, "cohesive_energy_eV_per_atom": 2.95, "band_gap_eV": 0.0, "states_at_fermi_level_per_eV_per_atom": 0.41, "unenhanced_sommerfeld_coefficient_mJ_per_K2_per_mol_of_atoms": 0.96, "density_g_per_cm3": 12.7, "volume_Å3_per_atom": 22.58, "magnetic_order": "none", "formation_energy_with_spin_orbit_eV_per_atom": -0.015, "band_gap_with_spin_orbit_eV": 0.0, "states_at_fermi_level_with_spin_orbit_per_eV_per_atom": 0.4, "dimensions_of_bonding": 3, "is_polar": false, "nearest_neighbours_Å": {"Au–Ga": 2.53, "Au–Bi": 2.84}, "neighbours": {"Au1": "3 Ga (2 at 2.61 and 1 at 2.66 Å), 5 Bi (2 at 2.96, 1 at 3.11 and 2 at 3.49 Å) and 1 Au at 3.30 Å", "Au2": "1 Ga at 2.53 Å, 5 Bi (1 at 2.84, 2 at 3.01 and 2 at 3.14 Å) and 2 Au at 3.10 Å", "Ga": "4 Au (1 at 2.53, 2 at 2.61 and 1 at 2.66 Å), 2 Ga at 2.84 Å and 2 Bi at 3.43 Å", "Bi1": "6 Au (4 at 3.01 and 2 at 3.11 Å) [octahedron, angles 83 to 97°]", "Bi2": "7 Au at 2.84 to 3.49 Å and 2 Ga at 3.43 Å"}, "shortest_distances_of_other_pairs_Å": {"Bi–Bi": 3.78}, "lowest_mixture_of_other_formulas": [{"formula": "Au3Ga2", "space_group": "Pnma", "share_of_atoms": 0.556, "formation_energy_eV_per_atom": -0.187, "structure_is_from": "Alexandria"}, {"formula": "AuBi", "space_group": "P6_3/mmc", "share_of_atoms": 0.222, "formation_energy_eV_per_atom": -0.012, "structure_is_from": "Alexandria"}, {"formula": "Bi", "share_of_atoms": 0.222}], "energy_above_that_mixture_meV_per_atom": 71}, "structure": {"cell": {"a": 12.453, "b": 4.067, "c": 8.728, "beta": 113.14}, "sites": [["Au", "4i", 0.0784, 0, 0.3852], ["Au", "4i", 0.3077, 0, 0.9213], ["Ga", "4i", 0.2926, 0, 0.6232], ["Bi", "2a", 0, 0, 0], ["Bi", "4i", 0.3909, 0, 0.2748]], "relaxed_in": "r²SCAN", "before_relaxation": {"source": "a calculated one from the Alexandria database", "space_group": "C2/m", "cell": {"a": 12.427, "b": 4.143, "c": 8.706, "beta": 111.76}, "sites": [["Au", "4i", 0.0774, 0, 0.3909], ["Au", "4i", 0.3063, 0, 0.9261], ["Ga", "4i", 0.295, 0, 0.6256], ["Bi", "2a", 0, 0, 0], ["Bi", "4i", 0.3908, 0, 0.2827]]}}, "notes_on_the_results": {"notes": ["No lower state came from starting with parallel spins."]}, "run_times": {"relaxation_and_ground_state": ["The learned potential PET-MAD, first guess at the structure, which DFT may not use (9 atoms): 15 s on 4 vCPUs (Intel Xeon).", "r²SCAN single point, 2 runs (9 atoms): 15 s (54 k-points, spin-polarised) and 24 s (180 k-points, light settings) on 4 vCPUs (Intel Xeon).", "r²SCAN single point, 3 runs (9 atoms): from 5 s to 8 s (both of those: 180 k-points, spin-polarised, light settings) on 16 vCPUs (AMD EPYC), summing to 20 s.", "r²SCAN relaxation (9 atoms, 200 k-points, 6 steps): 9 s on 16 vCPUs (AMD EPYC).", "r²SCAN single point with band energies (9 atoms, 240 k-points, bands at 314 k-points): 18 s on 16 vCPUs (AMD EPYC).", "r²SCAN single point with density of states (9 atoms, 108 k-points, 864-point k-mesh for the density of states): 12 s on 16 vCPUs (Intel Xeon).", "r²SCAN+SOC single point with density of states (9 atoms, 108 k-points, 864-point k-mesh for the density of states): 29 s on 16 vCPUs (AMD EPYC).", "Together these used 27 vCPU-minutes."]}}